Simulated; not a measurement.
{"formula": "PaOI2", "space_group": "R3m", "property": "magnetic ground state among collinear orders", "method": {"name": "r²SCAN+rVV10", "program": "dft", "known_error": "On compounds of Ce, Yb and the actinides in our tests, it told rightly whether a magnet has a net moment or is an antiferromagnet in 29 of 41, and gave moments to 30 of 43 that have no magnetic order. Its competing phases and elements may have used any of our builds. Put on one zero, their energies agreed within 0.13 meV per atom in nine of ten, but about one magnetic run in fifty ended in another state."}, "notes": ["The moments are spins alone, and a site's is that within a sphere whose radius is about 0.4 of its atom's shortest bond.", "The values with spin–orbit coupling rest on a further run, with no atom moved and the spins started along c. All the others leave it out.", "Few compounds of Pa have been made, so a missing competing phase is likelier than usual.", "A partly filled 5f shell has several states in r²SCAN, and a calculation can end in one that is up to 0.1 eV per atom above the lowest, with another gap and another ranking of the magnetic orders.", "The moments on protactinium are the spins alone, without the orbital moment, which opposes the spin and is usually as large or larger. The real moments on protactinium, and their order, may be quite different, or they may vanish.", "r²SCAN puts the filled 5f levels of protactinium too high and the empty ones too low, so the real gap may be much wider than r²SCAN's, as it was by 1.5 to 2 eV in our tests of three dioxides."], "caution": "Some of these results are doubtful; see the notes after them.", "values": {"magnetic_order": "ferromagnetic", "kind_of_order_is_decided_in_this_method": false, "net_moment_μB_per_formula_unit": 1.0, "magnetisation_T": 0.11, "site_moments_μB": {"Pa": 0.64}, "with_spin_orbit": {"sizes_of_spin_moments_μB": {"Pa": 0.59}, "net_spin_moment_μB_per_formula_unit": 0.95}, "without_it_on_the_same_k_points": {"sizes_of_spin_moments_μB": {"Pa": 0.64}, "net_spin_moment_μB_per_formula_unit": 1.0}, "list_of_orders": [{"order": "spins opposed in none of the Pa–Pa pairs at 3.90 Å and all at 8.54 Å", "energy_meV_per_magnetic_atom": -0.2}, {"order": "spins opposed in none of the Pa–Pa pairs at 3.90 Å and half at 8.54 Å", "energy_meV_per_magnetic_atom": -0.1}, {"order": "parallel spins", "energy_meV_per_magnetic_atom": 0}, {"order": "spins opposed in 1/3 of the Pa–Pa pairs at 3.90 Å and 1/6 at 8.54 Å (0.3 to 0.6 μB on Pa)", "energy_meV_per_magnetic_atom": 41}]}, "structure": {"cell": {"a": 3.899, "c": 24.705}, "sites": [["Pa", "3a", 0, 0, 0], ["O", "3a", 0, 0, 0.3333], ["I", "3a", 0, 0, 0.5705], ["I", "3a", 0, 0, 0.7628]], "relaxed_in": "r²SCAN+rVV10", "starting_structure": "a calculated one from the Alexandria database"}, "ground_state": {"method": "r²SCAN+rVV10", "program": "dft", "energy_above_hull_meV_per_atom": 0}, "notes_on_the_results": {"notes": ["By their coarse meshes of k-points, the list's energies can be several meV off.", "The magnetic order is undecided, since the lowest states are too close to rank with confidence. One of them has opposed spins and no net moment, and the values are for another.", "No state is clearly lower than this one, of those found from 11 collinear starts. The list's distances and energies, per Pa, are from rougher runs with fewer k-points, on the structure relaxed from parallel spins. With the two compared states relaxed and with the full k-points, the best other state lies 0.2 meV per Pa lower. That is so slight that parallel spins are shown by convention. The list leaves out further states, from +71 up."]}}